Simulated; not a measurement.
{"material": "amorphous SiO₂/largely crystalline HfO₂ with an oxide layer of 50% Y and 50% Zr", "family": "dipole layers between amorphous silica and largely crystalline hafnia", "design": {"dopant": "Y", "codopant": "Zr", "share": 50}, "added_cations_1e14_per_cm2": {"Y": 3.63, "Zr": 3.63}, "method": "Learned potentials made this structure. NEP89 quenched the two films, and PET-MAD relaxed them, and then, with every mass set to 25 u, melted the middle of the stack at 5000 K, held it at 3200 K for 4.5 ps, cooled it to 1400 K in 9 ps and then to 100 K, and relaxed it. r²SCAN at 500 eV (PAW, Γ point, dipole correction) then relaxed it for up to 12 steps, towards 0.12 eV/Å. Atoms tagged 0 stayed where the potentials put them, and those tagged 2 moved as one body. The undoped stacks' and crystalline oxides' values were calculated beforehand in the DFT code, with the same PAW files. A threshold shift is the vacuum step of a blank, which is the same stack with a layer of HfO₂, less this stack's.", "check_against_measurements": "This method missed its check: for six elements, differences between mean shifts were 0.32 V off, where 0.25 was allowed and predicting no change gives 0.44. That supports a large change's direction, and not its size. The other quantities are unchecked. Measured with Y alone, in other stacks: −0.14 V for 0.1 nm of its oxide, and −0.22 V for 0.7 nm (Zheng et al., IEEE Transactions on Electron Devices, 2022). No measured shift was compared for Zr.", "limits": "There is no silicon channel, gate metal or fixed charge, and the layer was put at the interface by hand. The potentials have no explicit long-range electrostatics. PET-MAD's energies favour large dipoles more than r²SCAN's do, so it probably exaggerates differences between layers. The slab's free faces can set its gap. The melt's height is fixed by an assumed volume for each oxide, which the added thickness mostly repeats.", "note": "This is one small glass. Its step scatters from glass to glass by 0.6 to 1.2 V, depending on the layer, so only the mean of many is a prediction. A state's shares are as the DFT code divides it among the atoms, and another division would give other shares.", "zero_of_the_shifts": "The blank only adds HfO₂ to HfO₂, which should shift nothing, yet its vacuum step lies 0.26 ± 0.05 V from that of the stack with no layer, for an unknown cause. So the zero of these shifts is unsure by about that much, and those from the blank were mostly more negative than the measured ones.", "threshold_shift_of_all_cells_V": {"mean": -0.286, "standard_error": 0.068, "cells": 128, "mean_from_the_stack_with_no_layer": -0.021}, "r2SCAN": {"vacuum_step_hafnia_less_silica_eV": -0.473, "slab_gap_eV": 4.074, "highest_filled_state_shares": {"O": 0.95, "Si": 0.0, "Hf": 0.04, "Y": 0.0, "Zr": 0.0}, "lowest_empty_state_shares": {"O": 0.56, "Si": 0.43, "Hf": 0.0, "Y": 0.01, "Zr": 0.0}, "threshold_shift_V": -1.171, "largest_force_left_eV_per_angstrom": 0.254, "dopants": {"Y": {"effective_coordination_number": 5.14, "oxygen_bond_angstrom": 2.25, "share_of_its_oxygens_on_Si": 0.47, "share_of_its_oxygens_on_Hf": 0.47}, "Zr": {"effective_coordination_number": 5.26, "oxygen_bond_angstrom": 2.086, "share_of_its_oxygens_on_Si": 0.17, "share_of_its_oxygens_on_Hf": 0.61}}, "Si_O_Si_bridges": 41, "oxygens_on_one_Si": 13, "O_O_bonds": 0}, "structure_from_the_learned_potentials": {"cell_angstrom": [10.5, 10.5, 29.0], "elements": "O O O O O O Si Si Si O O O Si O Si Si Si Si O O O O O Si O O O Si O O Si O O O Si O O O Si O O Si O O O O O Si Si O Si O O O O O Si O O Si O Si O Si Si Si O O Si O O O O Hf Hf O Hf Hf O O Hf O O O Hf O O O O O O O Hf O Hf O O O O O Hf Hf O O O Hf Hf Hf O Hf O Hf O O O Hf O Hf O O O O O Hf O O O O O Hf O O Hf O Hf O O O Hf O O Hf Hf O O O O O Y Y Zr Zr O O O O O Zr Zr Y O O Y O O O", "tags": "1100110000001101000110000111010110110110110000010000101110000101010101111222211212222121212221212122212221121111211212122121111222121111111122121111111111111111111111", "positions_angstrom": [[1.216, 6.168, 11.988], [2.963, 7.122, 13.671], [2.245, 6.961, 6.106], [9.739, 0.756, 5.319], [1.812, 0.594, 11.006], [5.465, 10.487, 10.907], [4.377, 3.445, 6.887], [8.325, 4.834, 6.667], [2.793, 5.748, 7.034], [3.972, 4.904, 6.255], [1.731, 2.239, 8.957], [9.006, 8.667, 5.647], [2.538, 0.384, 15.052], [5.428, 9.469, 16.517], [6.05, 4.673, 8.895], [10.129, 10.488, 13.983], [5.438, 9.182, 6.723], [8.047, 7.608, 6.444], [8.058, 1.578, 7.09], [2.242, 2.992, 11.5], [10.315, 2.354, 10.755], [2.16, 9.079, 7.856], [0.265, 2.458, 6.896], [9.608, 6.411, 8.678], [4.755, 3.789, 8.447], [6.751, 4.027, 10.233], [8.556, 4.347, 15.769], [0.785, 9.921, 11.392], [3.973, 8.956, 6.048], [9.393, 4.858, 12.437], [6.451, 1.424, 6.967], [6.564, 4.771, 12.982], [3.43, 7.42, 10.897], [10.213, 9.863, 7.526], [10.025, 6.141, 11.794], [7.318, 2.342, 12.293], [1.187, 9.284, 5.449], [5.544, 6.141, 9.442], [3.521, 3.869, 11.862], [9.506, 5.06, 7.78], [9.533, 6.193, 10.25], [2.384, 7.38, 12.183], [5.422, 9.258, 8.366], [1.712, 4.614, 7.506], [3.032, 2.526, 6.773], [6.487, 8.022, 6.317], [5.645, 2.652, 6.255], [3.964, 6.286, 9.846], [9.346, 2.083, 6.23], [3.34, 6.514, 8.346], [2.411, 8.58, 6.32], [6.914, 4.845, 7.514], [5.826, 7.204, 15.154], [8.411, 7.38, 8.053], [0.274, 9.37, 9.967], [10.027, 10.423, 12.337], [1.351, 2.082, 10.519], [0.404, 7.352, 8.449], [8.251, 6.157, 5.73], [1.647, 2.975, 7.528], [6.047, 0.08, 6.164], [9.685, 7.517, 14.248], [5.942, 1.275, 8.5], [6.449, 3.622, 11.825], [10.173, 9.781, 5.905], [5.58, 10.49, 9.388], [8.738, 3.546, 5.746], [4.905, 2.988, 11.819], [0.667, 8.96, 8.47], [3.596, 4.94, 10.65], [1.601, 8.778, 12.16], [3.342, 4.432, 13.345], [5.52, 6.822, 19.542], [2.098, 4.348, 22.149], [9.095, 4.342, 22.155], [0.346, 0.207, 21.857], [0.352, 6.932, 23.25], [7.343, 7.919, 19.451], [5.816, 9.332, 19.883], [7.349, 5.457, 21.87], [9.099, 0.072, 18.464], [7.349, 0.208, 21.864], [5.601, 5.788, 23.681], [0.331, 2.929, 21.666], [3.848, 1.679, 23.25], [5.581, 1.523, 19.856], [2.096, 0.539, 23.667], [2.026, 4.095, 19.924], [5.595, 2.976, 23.634], [2.169, 1.583, 19.418], [2.106, 8.232, 23.613], [3.865, 8.181, 21.662], [0.342, 1.68, 23.249], [0.214, 9.254, 18.099], [3.856, 6.934, 23.249], [0.317, 6.468, 17.978], [9.102, 8.229, 23.627], [9.042, 6.763, 19.775], [2.102, 5.792, 23.673], [2.09, 2.978, 23.616], [5.602, 9.594, 22.145], [0.335, 7.842, 19.568], [9.098, 0.534, 23.675], [3.851, 0.208, 21.855], [5.606, 8.23, 23.625], [7.34, 2.584, 19.614], [5.634, 0.115, 18.191], [5.601, 4.343, 22.158], [3.53, 6.977, 17.629], [3.932, 2.713, 19.526], [7.388, 6.502, 17.83], [5.747, 5.236, 18.233], [5.593, 0.534, 23.673], [9.164, 1.541, 19.878], [2.141, 6.787, 19.747], [7.345, 1.68, 23.257], [3.77, 9.737, 18.495], [9.097, 9.593, 22.148], [8.307, 7.012, 14.944], [9.104, 5.786, 23.679], [3.856, 2.929, 21.668], [1.916, 9.302, 19.999], [3.853, 5.456, 21.865], [1.876, 10.436, 18.216], [4.446, 1.776, 17.631], [5.602, 4.074, 20.008], [3.875, 4.217, 18.128], [9.089, 2.977, 23.633], [7.344, 2.927, 21.672], [2.1, 9.598, 22.142], [9.027, 9.302, 20.041], [0.348, 5.454, 21.864], [3.804, 7.991, 19.491], [1.206, 0.187, 14.168], [0.383, 2.72, 19.515], [0.29, 3.954, 17.879], [7.426, 1.208, 18.026], [7.68, 9.171, 17.784], [1.731, 5.227, 14.272], [7.367, 3.998, 18.213], [0.346, 8.179, 21.664], [7.354, 6.934, 23.256], [2.099, 5.426, 18.144], [7.355, 8.178, 21.667], [9.398, 1.315, 14.525], [5.565, 4.736, 16.218], [2.408, 4.826, 16.087], [2.455, 1.902, 15.646], [5.617, 0.845, 13.245], [9.481, 2.762, 12.628], [7.012, 5.325, 14.893], [9.074, 5.314, 18.282], [6.912, 9.927, 14.164], [9.548, 7.471, 12.62], [2.363, 9.837, 16.311], [3.816, 10.325, 14.241], [0.551, 3.658, 14.154], [4.106, 3.12, 16.052], [7.099, 8.707, 15.607], [3.872, 8.151, 15.587], [0.449, 6.718, 14.776], [9.606, 9.116, 14.711], [10.251, 2.869, 15.942], [0.157, 1.298, 17.767], [5.252, 2.329, 14.779], [9.204, 4.092, 19.98]]}, "structure_after_r2SCAN": {"cell_angstrom": [10.5, 10.5, 29.0], "elements": "O O O O O O Si Si Si O O O Si O Si Si Si Si O O O O O Si O O O Si O O Si O O O Si O O O Si O O Si O O O O O Si Si O Si O O O O O Si O O Si O Si O Si Si Si O O Si O O O O Hf Hf O Hf Hf O O Hf O O O Hf O O O O O O O Hf O Hf O O O O O Hf Hf O O O Hf Hf Hf O Hf O Hf O O O Hf O Hf O O O O O Hf O O O O O Hf O O Hf O Hf O O O Hf O O Hf Hf O O O O O Y Y Zr Zr O O O O O Zr Zr Y O O Y O O O", "tags": "1100110000001101000110000111010110110110110000010000101110000101010101111222211212222121212221212122212221121111211212122121111222121111111122121111111111111111111111", "positions_angstrom": [[1.266, 6.227, 11.812], [3.07, 7.031, 13.478], [2.245, 6.961, 6.106], [9.739, 0.756, 5.319], [1.722, 0.686, 11.03], [5.354, 10.432, 10.856], [4.377, 3.445, 6.887], [8.325, 4.834, 6.667], [2.793, 5.748, 7.034], [3.972, 4.904, 6.255], [1.731, 2.239, 8.957], [9.006, 8.667, 5.647], [2.544, 0.256, 14.608], [5.524, 9.521, 15.916], [6.05, 4.673, 8.895], [10.008, 10.548, 13.787], [5.438, 9.182, 6.723], [8.047, 7.608, 6.444], [8.058, 1.578, 7.09], [2.287, 3.105, 11.381], [10.304, 2.55, 10.756], [2.16, 9.079, 7.856], [0.265, 2.458, 6.896], [9.608, 6.411, 8.678], [4.755, 3.789, 8.447], [6.8, 4.002, 10.162], [8.738, 4.44, 15.652], [0.765, 9.951, 11.371], [3.973, 8.956, 6.048], [9.408, 5.089, 12.564], [6.451, 1.424, 6.967], [6.723, 4.559, 12.872], [3.463, 7.543, 10.772], [10.213, 9.863, 7.526], [10.066, 6.253, 11.742], [7.323, 2.158, 12.024], [1.187, 9.284, 5.449], [5.584, 6.164, 9.4], [3.608, 3.846, 11.825], [9.506, 5.06, 7.78], [9.492, 6.171, 10.236], [2.434, 7.445, 12.057], [5.422, 9.258, 8.366], [1.712, 4.614, 7.506], [3.032, 2.526, 6.773], [6.487, 8.022, 6.317], [5.645, 2.652, 6.255], [4.017, 6.341, 9.824], [9.346, 2.083, 6.23], [3.34, 6.514, 8.346], [2.411, 8.58, 6.32], [6.914, 4.845, 7.514], [5.938, 7.123, 14.813], [8.411, 7.38, 8.053], [0.296, 9.373, 9.951], [9.899, 10.376, 12.171], [1.317, 2.172, 10.518], [0.404, 7.352, 8.449], [8.251, 6.157, 5.73], [1.647, 2.975, 7.528], [6.047, 0.08, 6.164], [9.836, 7.592, 14.132], [5.942, 1.275, 8.5], [6.466, 3.472, 11.693], [10.173, 9.781, 5.905], [5.539, 10.494, 9.357], [8.738, 3.546, 5.746], [4.922, 2.902, 11.66], [0.667, 8.96, 8.47], [3.736, 5.059, 10.761], [1.645, 8.837, 12.129], [3.485, 4.26, 13.376], [5.595, 6.539, 19.241], [2.118, 4.047, 21.676], [9.115, 4.041, 21.682], [0.366, -0.094, 21.384], [0.372, 6.63, 22.777], [7.38, 7.634, 18.982], [5.775, 9.061, 19.397], [7.369, 5.156, 21.397], [9.144, -0.22, 17.978], [7.369, -0.093, 21.391], [5.621, 5.487, 23.208], [0.351, 2.627, 21.193], [3.868, 1.378, 22.777], [5.596, 1.247, 19.405], [2.116, 0.238, 23.194], [2.073, 3.784, 19.5], [5.615, 2.675, 23.162], [2.194, 1.259, 19.011], [2.126, 7.93, 23.14], [3.885, 7.88, 21.189], [0.363, 1.379, 22.776], [0.294, 8.965, 17.66], [3.876, 6.632, 22.776], [0.365, 6.158, 17.545], [9.122, 7.928, 23.154], [9.042, 6.482, 19.233], [2.122, 5.491, 23.2], [2.11, 2.677, 23.143], [5.622, 9.292, 21.672], [0.333, 7.53, 19.093], [9.118, 0.232, 23.202], [3.871, -0.093, 21.382], [5.626, 7.929, 23.152], [7.373, 2.32, 19.14], [5.613, -0.093, 17.752], [5.621, 4.042, 21.685], [3.788, 6.507, 17.28], [3.944, 2.417, 19.078], [7.315, 6.236, 17.344], [5.671, 5.039, 17.849], [5.613, 0.232, 23.2], [9.191, 1.217, 19.399], [2.17, 6.508, 19.305], [7.366, 1.378, 22.784], [3.81, 9.198, 17.77], [9.117, 9.292, 21.675], [8.468, 7.001, 14.744], [9.124, 5.485, 23.206], [3.876, 2.628, 21.196], [2.037, 9.014, 19.533], [3.873, 5.154, 21.392], [1.954, 10.138, 17.789], [4.358, 1.443, 17.208], [5.563, 3.798, 19.564], [3.882, 3.88, 17.65], [9.109, 2.676, 23.16], [7.364, 2.625, 21.199], [2.12, 9.296, 21.669], [9.054, 9.015, 19.556], [0.368, 5.153, 21.391], [3.867, 7.673, 19.077], [1.096, 0.341, 13.883], [0.381, 2.39, 19.096], [0.382, 3.645, 17.508], [7.43, 0.899, 17.594], [7.738, 8.88, 17.309], [1.749, 5.208, 14.009], [7.287, 3.732, 17.774], [0.366, 7.878, 21.191], [7.374, 6.632, 22.784], [2.094, 5.088, 17.816], [7.375, 7.877, 21.194], [9.352, 1.402, 14.347], [5.589, 4.597, 15.799], [2.234, 4.536, 15.775], [2.524, 1.768, 15.268], [5.72, 0.654, 13.0], [9.349, 2.951, 12.577], [7.155, 5.319, 14.724], [9.047, 4.978, 17.674], [7.192, 9.808, 13.673], [9.698, 7.645, 12.498], [2.342, 9.664, 15.8], [3.775, 10.275, 13.73], [0.663, 3.61, 13.746], [4.185, 3.005, 15.602], [7.205, 8.657, 15.187], [3.981, 8.014, 15.438], [0.624, 6.799, 14.602], [9.677, 9.179, 14.642], [10.929, 2.573, 15.59], [0.251, 0.991, 17.32], [5.413, 2.117, 14.533], [9.191, 3.751, 19.478]]}, "run_times": ["melt and quench of 2 cells with the learned potential PET-MAD, 64 runs (166 atoms): 2,063 to 6,118 s each on 4 vCPUs (AMD EPYC, Intel Xeon).", "r²SCAN relaxation, 128 runs (166 atoms): 125 to 1,102 s each on 16 vCPUs (AMD EPYC, Intel Xeon).", "HSE06 single point, 4 runs (166 atoms): 423 to 1,475 s each on 16 vCPUs (AMD EPYC, Intel Xeon)."]}